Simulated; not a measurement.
{"formula": "Rb2GeS3", "space_group": "C2/m", "property": "point defect", "of": {"defect": "Sb on Ge's site"}, "method": {"name": "HSE06 supercell at one k-point, with the atoms held where r²SCAN+rVV10 left them after a search in PBEsol, and corrected for its size", "program": "VASP 6.6.1, with our DFT code for the band gap and the permittivities, and pydefect 0.10.1 for the correction"}, "notes": ["Charges from +1 to −1 were calculated, in a supercell of 48 atoms whose images lie 11.8 Å apart. There, at one mean-value k-point, away from Γ, VASP relaxed twelve defect structures with PBEsol, and then, with r²SCAN+rVV10, the best at each charge that the defect held. A relaxation stops, often at its first step in the second functional, once it is predicted to gain under 4 meV more in the first or 8 meV in the second, and that gain is counted. One that runs out of steps may have up to 50 meV left. The size correction (after Kumagai and Oba) uses a static permittivity of 6.2 to 7.6 by axis.", "Only the nearest neighbours are listed, so longer bonds may be left out.", "The remaining notes are on the crystal's structure and ground state.", "The gap in r²SCAN+rVV10 is typically 20 to 30% too narrow, by our tests."], "caution": "Some of these results are doubtful; see the notes after them.", "values": {"host_band_gap_eV": 3.39, "stable_charges": [1, 0, -1], "transition_levels": [{"charges": "+1/0", "above_valence_band_eV": 1.85, "below_conduction_band_eV": 1.54}, {"charges": "0/-1", "above_valence_band_eV": 1.91, "below_conduction_band_eV": 1.49}]}, "structure": {"cell": {"a": 13.328, "b": 6.864, "c": 9.581, "beta": 124.89}, "sites": [["Rb", "4i", 0.082, 0, 0.3626], ["Rb", "4i", 0.3059, 0, 0.1844], ["Ge", "4i", 0.3804, 0, 0.8144], ["S", "4g", 0, 0.2552, 0], ["S", "4i", 0.2035, 0, 0.7739], ["S", "4i", 0.3873, 0, 0.5949]], "relaxed_in": "r²SCAN+rVV10", "starting_structure": "a measured one from the Crystallography Open Database"}, "ground_state": {"method": "r²SCAN+rVV10", "program": "our DFT code", "energy_above_hull_meV_per_atom": 0, "magnetic_order": "none"}, "notes_on_the_results": {"notes": ["VASP then ran HSE06 on three of the defect's structures and on the perfect cell, with the atoms held. Those are the states that were stable in r²SCAN or might become so, and the hybrid hasn't tested any other charge. The valence-band top is the perfect cell's highest level, moved by r²SCAN's step from its k-point to the true top, and the gap of 3.4 eV is HSE06's by our DFT code.", "As the Fermi level rises through the gap, the defect's charge goes from +1 to 0, then −1. (+1/0) lies 1.85 eV above the valence-band top and 1.54 eV below the conduction-band bottom. (0/−1) lies 1.91 eV above the valence-band top and 1.49 eV below the conduction-band bottom.", "Counting from the valence-band top, the study from r²SCAN+rVV10's energies, in the same gap, has (+1/0) at 1.64 eV; (0/−1) at 1.90 eV.", "At a charge of +1, it has 4 S at 2.29 to 2.39 Å, where Ge had 4 S at 2.16 to 2.30 Å. At a charge of 0, with one unpaired electron and 92% of the atoms' spin on three S and one Sb, it has 4 S at 2.36 to 2.73 Å, where Ge had 4 S at 2.16 to 2.30 Å, and lies 0.4 Å off the site. At a charge of −1, it has 3 S at 2.40 to 2.52 Å, where Ge had 4 S at 2.16 to 2.30 Å (of which 1 S is now 3.15 Å away), and lies 0.6 Å off the site, and one S atom has moved 1.0 Å away from the defect's site.", "The charge 0 is stable by only 0.03 eV, which is within this method's error, so it may not be stable at all. HSE06 often makes so wide a gap too narrow, by a few tenths of an eV or, in the widest, by over 2 eV, so levels may lie further from one edge or both than is given, and one just inside the true gap may be missed.", "The remaining notes are on the crystal's structure and ground state.", "Learned potentials relaxed some other structures of this formula and put them higher, and DFT didn't calculate them, so one may still be lower."], "on_the_method": {"known_error": "Twenty donors' levels were 0.13 eV from measured ones on average, but the eight deeper than 0.1 eV were 0.3 off and the worst 1.2."}}, "run_times": {"this_property": ["Our DFT code, r²SCAN single point, 2 runs (12 atoms): 7 s (30 k-points) and 13 s (108 k-points) on 4 vCPUs (AMD EPYC).", "Our DFT code, r²SCAN single point with band energies (12 atoms, 30 k-points, bands at 69 k-points): 7 s on 16 vCPUs (AMD EPYC).", "Our DFT code, r²SCAN single point with band energies (12 atoms, 30 k-points, bands at 11 k-points): 9 s on 4 vCPUs (AMD EPYC).", "Our DFT code, HSE06 single point with band energies (12 atoms, 30 k-points, bands at 2 k-points): 1.7 min on 16 vCPUs (Intel Xeon).", "Our DFT code, r²SCAN single point with band energies (12 atoms, 60 k-points, bands at 4 k-points): 12 s on 4 vCPUs (Intel Xeon).", "Our DFT code, r²SCAN DFPT Γ-point phonons, permittivity and Born charges with their ground state (12 atoms, 45 k-points, further k-points of its own for the field's response): 37 s on 16 vCPUs (Intel Xeon).", "pydefect, finite-size charge corrections, 13 runs: 2 to 3 s each on 4 vCPUs (AMD EPYC), summing to 29 s.", "Its runs, timed or not, include those on the perfect crystal, and the semilocal search for the defect's structures."]}}